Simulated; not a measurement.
{"material": "amorphous Ta₅₀Ti₃₂Bi₁₈ oxide", "nominal_atomic_percent": {"Bi": 5.7, "O": 68.35, "Ta": 15.82, "Ti": 10.13}, "how_its_cells_were_made": "The learned potential PET-MAD-S 1.6 cooled 6 melts of about 100 atoms (starting temperature 3800 to 4300 K) at 84 to 95 K/ps, with its pressure corrected to DFT's, to 45% of their starting temperature, and then to 300 K in a few ps. VASP, in r²SCAN+rVV10 without spin, then relaxed each glass's atoms and volume at 0 K. Springs kept the hot anions from pairing. So fast a quench leaves more disorder than a real glass has, and the composition may really crystallise or unmix.", "cell": "Number 1 of 6. One cell's values scatter about the glass's.", "atoms_in_the_cell": {"Bi": 6, "O": 69, "Ta": 16, "Ti": 10}, "structure": {"method": "A learned potential's quench, last relaxed in r²SCAN+rVV10 by our DFT code.", "cubic_cell_side_angstrom": 10.94, "positions_angstrom": {"Bi": [[9.49, 1.36, 4.18], [4.46, 10.46, 9.11], [10.91, 4.76, 3.38], [1.48, 8.98, 9.96], [4.69, 2.11, 0.9], [5.95, 8.03, 2.63]], "O": [[6.94, 5.38, 1.49], [9.05, 3.22, 3.23], [4.44, 6.65, 1.75], [6.23, 8.99, 8.4], [9.83, 10.85, 2.37], [6.77, 10.68, 6.18], [7.77, 9.37, 1.75], [5.95, 0.18, 0.39], [6.36, 3.34, 3.6], [8.41, 7.44, 9.36], [4.43, 9.38, 1.9], [10.87, 6.66, 4.95], [8.75, 0.8, 7.82], [7.18, 5.96, 7.52], [5.11, 9.28, 4.36], [2.2, 5.45, 8.53], [5.15, 6.16, 4.27], [7.13, 3.32, 7.89], [1.97, 4.48, 2.84], [2.24, 0.22, 2.16], [0.48, 5.13, 0.78], [4.95, 5.9, 9.2], [0.41, 7.31, 9.2], [4.82, 4.84, 6.83], [7.18, 2.31, 1.18], [3.23, 8.04, 8.63], [1.27, 3.43, 10.0], [3.26, 5.09, 0.03], [6.42, 7.1, 10.85], [4.06, 2.95, 8.23], [7.93, 5.51, 5.14], [1.16, 9.07, 6.39], [9.64, 6.2, 7.27], [4.61, 4.24, 1.94], [0.57, 0.8, 5.97], [7.02, 7.78, 5.5], [8.85, 0.22, 10.78], [2.52, 6.97, 3.53], [2.56, 9.73, 4.5], [5.38, 3.62, 10.44], [4.1, 9.92, 6.81], [0.7, 0.63, 10.5], [9.75, 3.49, 7.22], [2.54, 0.4, 8.09], [7.86, 1.96, 5.45], [9.78, 5.13, 9.74], [2.09, 7.39, 0.25], [3.09, 1.34, 5.49], [5.2, 7.3, 6.97], [0.26, 8.75, 3.4], [1.97, 3.19, 7.09], [0.04, 2.24, 1.53], [10.34, 9.72, 8.88], [9.47, 2.51, 9.9], [0.4, 1.67, 8.32], [9.28, 8.55, 6.62], [5.49, 2.14, 6.01], [4.84, 0.94, 3.32], [0.19, 9.38, 0.87], [0.22, 3.24, 4.86], [9.32, 7.28, 1.09], [9.06, 4.4, 1.04], [7.53, 0.73, 3.21], [2.49, 6.87, 6.07], [7.33, 5.02, 9.66], [3.64, 4.04, 4.67], [3.35, 1.44, 10.25], [5.88, 0.91, 8.5], [8.87, 7.87, 3.65]], "Ta": [[7.58, 0.25, 1.23], [9.98, 0.66, 9.25], [3.75, 2.98, 6.18], [1.44, 7.99, 4.68], [7.1, 1.44, 7.19], [10.59, 3.45, 0.12], [3.6, 5.32, 3.18], [2.15, 10.7, 6.27], [6.47, 7.19, 8.86], [8.99, 7.12, 5.39], [3.41, 6.53, 7.6], [8.75, 4.75, 8.16], [1.67, 5.78, 10.39], [0.55, 0.27, 1.39], [8.31, 6.01, 0.16], [5.72, 9.16, 6.14]], "Ti": [[5.04, 5.51, 0.46], [5.54, 4.08, 8.69], [2.26, 2.16, 8.97], [9.85, 7.95, 8.28], [6.26, 1.73, 4.26], [0.33, 2.6, 6.57], [9.7, 8.78, 2.22], [3.76, 10.4, 3.16], [7.59, 3.7, 2.22], [6.18, 5.97, 5.74]]}}, "density": {"method": "The volume that VASP's r²SCAN+rVV10 gave after the learned potential's quench.", "known_error": "It was 4% from the measured density (root mean square) in 45 oxide glasses and dense films.", "g_per_cm3": 7.27}, "thermal_conductivity": {"method": "Calculated by the harmonic theory of Allen and Feldman, in r²SCAN+rVV10 without spin, by our plane-wave PAW DFT code. That relaxed the cell's atoms again at its volume, to 0.003 eV/Å, and found its force constants by perturbation theory, at 500 eV and Γ. They were interpolated to 4×4×4 wavevectors, with the long-ranged forces of the Born charges. A mode's diffusivity sums its couplings to the others by the heat flux, and we gave that sum's delta function a Gaussian's standard deviation of 1.1 meV, which is four spacings of the lower half of the modes. The modes have Bose–Einstein statistics, and the structure is frozen at every temperature. Anharmonicity, the long free paths of sound waves, any electrons' heat and a film's interfaces are left out.", "known_error": "It usually reads low, and it failed its check on films. For about 55 bulk oxide glasses at room temperature, it gave a median 0.8 of the measured value, and 0.65 to 1.1 for eight in ten. About a quarter of those were measured as diffusivities, which we multiplied by our own heat capacities. For 19 oxide and nitride films the median was 0.8 too, but that range was 0.5 to 1.6, and it predicted the changes between one laboratory's films no better than assuming none. In–Zn and In–Ga–Zn oxides read 0.45 to 0.75, and no oxide of Hf or Zr could be checked. Other temperatures are nearly unchecked, and the cold values can be much lower still, as Si₃N₄'s was at 100 K.", "at_300_k_w_per_m_k": 0.762, "along_x_y_and_z_at_300_k_w_per_m_k": [0.816, 0.719, 0.75], "by_temperature_w_per_m_k": {"100 K": 0.362, "150 K": 0.511, "200 K": 0.622, "250 K": 0.703, "300 K": 0.762, "400 K": 0.837, "500 K": 0.88, "600 K": 0.906}}, "dielectric_response": {"method": "Perturbation theory in r²SCAN+rVV10 by our DFT code, on a shifted 2×2×2 mesh, with the ions' part from the harmonic modes at Γ. One soft mode can dominate that part in a cell.", "known_error": "These weren't themselves checked against measurements. In 356 oxide cells both constants were a median 2% above those of a method in VASP, whose static constant erred by about 25% against measured oxides. That one was 1.6 to 1.8 times too high for five of nine films with much La or Zr, and only 0.4 to 0.6 of the four highest measured constants, those of Nb₂O₅, SrTa₂O₆, LaLuO₃ and a bismuth borate.", "electronic_dielectric_constant": 5.13, "static_dielectric_constant": 30.8, "mean_born_charges_e": {"Bi": 4.62, "O": -2.65, "Ta": 6.37, "Ti": 5.29}}, "run_times": ["r²SCAN+rVV10 relaxation, perturbation theory with a field and Allen–Feldman sums in our DFT code (101 atoms): 588 s on 16 vCPUs (AMD EPYC)."]}